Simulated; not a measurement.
{"formula": "InSbO4", "space_group": "P2_1/c", "property": "point defect", "of": {"defect": "O vacancy", "site": ["O", "4e", 0.1712, 0.1714, 0.3686]}, "method": {"name": "DD-RSH-CAM supercell at one k-point, with the atoms held where r²SCAN left them after a search in PBEsol, and corrected for its size", "program": "Our DFT code for the hybrid's energies, with VASP 6.6.1 for the search and the defect's orbitals, our DFT code for the band gap and the permittivities, and pydefect 0.10.1 for the correction", "known_error": "Seven anion vacancies' levels were 0.2 eV from measured ones on average. Those checks against measurement, and any on this hybrid's levels in the notes, took its energies from VASP, and weren't repeated with our DFT code's, which are used here."}, "notes": ["In our tests on nine oxides of Zn, Cd or main-group metals, DD-RSH-CAM's gap was always wider than the measured one, by 0.7 eV on average. So this gap may be too wide, and levels may lie nearer one edge or both than is given.", "The remaining notes are on the crystal's structure and ground state.", "The gap of an oxide of Zn, Cd, In or tetravalent Sn in r²SCAN is often half the real one."], "caution": "Some of these results are doubtful; see the notes after them.", "structure": {"cell": {"a": 5.754, "b": 4.802, "c": 5.691, "beta": 111.22}, "sites": [["In", "2a", 0, 0, 0], ["Sb", "2d", 0.5, 0, 0.5], ["O", "4e", 0.1712, 0.1714, 0.3686], ["O", "4e", 0.3631, 0.7141, 0.6737]], "relaxed_in": "r²SCAN", "starting_structure": "a calculated one from the Alexandria database"}, "values": {"host_band_gap_eV": 4.02, "stable_charges": [2, 0], "further_charges_may_be_stable": true, "transition_levels": [{"charges": "+2/0", "above_valence_band_eV": 3.1, "below_conduction_band_eV": 0.92}]}, "ground_state": {"method": "r²SCAN", "program": "our DFT code", "energy_above_hull_meV_per_atom": 0, "magnetic_order": "none"}, "notes_on_the_results": {"notes": ["Charges from +2 to 0 were calculated, in a supercell of 72 atoms whose images lie 9.6 Å apart. There, at one mean-value k-point, away from Γ, VASP relaxed seven defect structures with PBEsol, and then, with r²SCAN, the best at each charge that the defect held. A relaxation stops, often at its first step in the second functional, once it is predicted to gain under 4 meV more in the first or 8 meV in the second, and that gain is counted. One that runs out of steps may have up to 50 meV left. The size correction (after Kumagai and Oba) uses a static permittivity of 9.8 to 13.0 by axis. Of two sites it is on the one that is lowest at a charge of +2, by 0.10 eV in PBEsol. Its other charges were started only there, and on another site its levels may differ.", "VASP then ran DD-RSH-CAM on three of the defect's structures and on the perfect cell, with the atoms held. Those are the states that were stable in r²SCAN or might become so, and the hybrid hasn't tested any other charge. The valence-band top is the perfect cell's highest level, moved by r²SCAN's step from its k-point to the true top, and the gap of 4.0 eV is DD-RSH-CAM's by our DFT code. These values leave out spin–orbit coupling, which hardly changes the ground state's gap. DD-RSH-CAM's share of exact exchange falls from 100% at short range to 24% at long range, which is the inverse of the crystal's electronic permittivity, and is half way between at 0.3 Å. Our DFT code then ran each of VASP's DD-RSH-CAM supercells again, with its own PAW files, starting from VASP's spins, and sought no other spin. The hybrid's energies and forces, the potentials for its size corrections and the perfect cell's levels are all our DFT code's. VASP's runs give only the shapes and heights of the defect's orbitals, which decide whether a state counts, and the atoms' shares of the spin.", "As the Fermi level rises through the gap, the defect's charge goes from +2 to 0. (+2/0) lies 3.10 eV above the valence-band top and 0.92 eV below the conduction-band bottom. It takes more than one electron at once, but there the charge +1 lies 0.02 eV higher, so near that a negative U isn't shown. No negative state was found to be stable in the gap.", "Counting from the valence-band top, the study from r²SCAN's energies, in HSE06's gap of 2.7 eV, has (+2/+1) at 1.97 eV; (+1/0) at 2.00 eV. That puts (+2/+1) 0.77 eV and (+1/0) 0.74 eV below HSE06's conduction-band bottom.", "At a charge of +2, its nearest Sb (at first 1.95 Å away) moves about 0.25 Å outwards, and its 2 nearest In (at first 2.13 Å away) move about 0.2 Å outwards. At a charge of 0, its nearest Sb (at first 1.95 Å away) moves about 0.15 Å inwards, and its 2 nearest In (at first 2.13 Å away) move about 0.1 Å outwards.", "At a charge of +1, DD-RSH-CAM leaves a force of 0.8 eV/Å, net of any in the perfect cell, on an atom of a localised state that misses being stable by 0.02 eV, so that state might gain up to some tenths of an eV by relaxing.", "No run was made at a negative charge, since the search stops where PBEsol shows no level of the defect's own for more electrons, so such a state isn't ruled out. Not every starting structure settled in the search for a distortion that traps an electron at a charge of +2, so a lower state at a charge of +1 may have been missed."]}, "run_times": {"this_property": ["Our DFT code, r²SCAN DFPT permittivity and Born charges with their ground state (12 atoms, 96 k-points, further k-points of its own for the field's response): 72 s on 16 vCPUs (AMD EPYC).", "Our DFT code, RPA@r²SCAN dielectric matrix at one q-point with its ground state (12 atoms, 6 k-points, 1,316 empty bands, 150 eV screening cutoff): 32 s on 16 vCPUs (Intel Xeon).", "Our DFT code, DD-RSH-CAM single point (12 atoms, 64 k-points): 35 s on 16 vCPUs (Intel Xeon).", "Our DFT code, r²SCAN single point (12 atoms, 64 k-points): 11 s on 4 vCPUs (AMD EPYC).", "Our DFT code, HSE06 single point (12 atoms, 64 k-points): 28 s on 16 vCPUs (AMD EPYC).", "Our DFT code, r²SCAN single point with band energies (12 atoms, 126 k-points, bands at 4 k-points): 13 s on 4 vCPUs (AMD EPYC).", "Our DFT code, r²SCAN DFPT Γ-point phonons, permittivity and Born charges with their ground state (12 atoms, 96 k-points, further k-points of its own for the field's response): 83 s on 16 vCPUs (AMD EPYC).", "pydefect, finite-size charge corrections, 11 runs: 2 to 8 s each on 4 vCPUs, summing to 32 s.", "Our DFT code, DD-RSH-CAM single point of a supercell, 4 runs (1 k-point): from 2.6 min (72 atoms) to 22 min (71 atoms, spin-polarised) on 4 vCPUs (Intel Xeon), summing to 37 min.", "Its runs, timed or not, include those on the perfect crystal, and the semilocal search for the defect's structures."]}}